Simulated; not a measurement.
{"material": "In₀.₁₈₇₅Ga₀.₈₁₂₅N/Al₀.₅Ga₀.₅N on In₀.₁₈₇₅Al₀.₈₁₂₅N(0001)", "family": "junctions of wurtzite nitrides and oxides", "design": {"substrate": "In0.1875Al0.8125N", "face": "0001", "first": "In0.1875Ga0.8125N", "second": "Al0.5Ga0.5N"}, "junction": "In₀.₁₈₇₅Ga₀.₈₁₂₅N/Al₀.₅Ga₀.₅N on In₀.₁₈₇₅Al₀.₈₁₂₅N(0001)", "substrate": "In0.1875Al0.8125N", "face": "0001", "method": "VASP 6.6.1, with our DFT code for larger cells. Each layer is strained to the substrate's lattice and relaxed in r²SCAN+rVV10. Its band edges are HSE06's, plus the shift that spin–orbit coupling gives the valence edge in r²SCAN. A superlattice of the two, relaxed in r²SCAN, lines them up. An alloy's conduction edge is the centre of its lowest unfolded valley. For the first layer, our DFT code then relaxed the small cell and several random ones of 256 atoms in r²SCAN+rVV10, under the same strain, and calculated their levels in HSE06. The random cells' mean edges take the place of the small cell's. They are lined up with that cell by the mean potential at their atoms. The two programs' energies are matched at the small cell's highest filled and lowest empty levels, and our DFT code's unfolded weights are scaled to match VASP's in the small cell. The superlattice, the spin–orbit shift and the structures that are shown are the small cell's.", "check_against_measurements": {"summary": "Against ten measured wurtzite junctions, all with GaN or ZnO as one side, changes in the barrier for holes were worse than predicting none. That comes from ScAlN on GaN, which missed a second-hand value (Jin et al., 2020, as quoted by Lonergan et al., 2026) by 0.79 eV. Our DFT code gives the same barrier within 0.01, and the cause is unchecked. Scandium was left out of these rules after that was seen. The other nine missed by 0.07 on average, where their measured barriers average only 0.11 and none is over 0.25, so they miss the bar too. Of four barriers for electrons, two came out at about half the measured value, and one at over twice it. Larger barriers are unchecked, and the gaps weren't scored.", "properties": {"barrier for electrons": {"bar": "missed, with only four measured junctions against the six needed, which were 0.18 eV off on barriers that average 0.33", "least_change_taken_as_resolved": "0.35 eV"}, "barrier for holes": {"bar": "missed, with an error in a change of 0.25 eV, or 0.09 without one junction with scandium, where predicting no change has 0.17 and the bar is half of that", "least_change_taken_as_resolved": "0.35 eV"}}, "failed": {"barrier for holes, counting one junction with scandium, which was then left out of the family": "an error in a change of 0.25 eV, against a bar of 0.09 and 0.17 for predicting no change"}}, "limits": "The atoms are at rest and the interfaces abrupt. Each layer is taken as coherent and uniform, whether or not it could be grown so. This method's gaps are mostly too small, by up to about 0.3 eV in cubic III–V compounds, 0.5 in cubic II–VI ones and 0.9 in ZnO, so it can close a narrow gap that is really open. On this polar face the layers' polarisation gives them fields. The barriers are the steps at the interfaces, without those. In the first layer, the small cell lines indium up in a chain, which tends to lift and split its top valence levels. That is why the edges are from larger cells. The splitting and the structures that are shown, the superlattice's too, have the chain, and aren't the random alloy's. The random cells' standard errors are only from the scatter between them, and their edges aren't known to have converged with their size. The alloy of the second layer has only its small cell. An alloy's small cell can split its top valence bands without any strain, which lifts its valence edge. The small cell also mixes the valleys, so the conduction edge can lie 0.3 eV or more above the cell's lowest level, and is then uncertain by about 0.1. The line-up is the mean over two cuts of the alloy's cell, of which the first is shown. The check against measurements was made without the larger cells, so it doesn't test that step.", "definition": "A barrier is the step in energy that a carrier meets in passing from the first layer into the second, as the mean of the superlattice's two interfaces. For electrons it is the second layer's conduction edge less the first's, and for holes the first layer's valence edge less the second's.", "barriers_eV": {"HSE06": {"electrons": 1.092, "holes": 0.503}, "HSE06 with spin–orbit coupling": {"electrons": 1.092, "holes": 0.506}}, "alignment_as_calculated": "of type I, with both carriers in the first layer", "fields_along_0001_in_the_superlattices_layers_MV_per_cm": [-4.2, 4.7], "first_layer": {"material": "In0.1875Ga0.8125N", "cell": "one special quasirandom structure of 32 atoms, and 6 random cells of 256 for its edges", "unstrained_a_by_Vegards_law_A": 3.25, "mean_strain_in_plane_percent": -2.03, "strain_along_growth_axis_percent": 1.31, "mean_tensile_stress_in_plane_GPa": -8.3, "mean_bond_lengths_A": {"Ga–N": 1.943, "In–N": 2.093}, "band_gap_eV": {"HSE06": 2.514, "HSE06 with spin–orbit coupling": 2.509}, "standard_errors_of_the_random_cells_mean_eV": {"valence_edge": 0.007, "conduction_edge": 0.005, "gap": 0.012}, "small_cells_HSE06_valleys_above_its_own_conduction_edge_eV": {"Γ": [0.0], "U": [2.43, 2.39, 2.43], "K": [3.29], "M": [3.66, 3.7, 3.66]}, "small_cells_r2SCAN_splitting_of_top_two_valence_bands_by_strain_and_its_low_symmetry_eV": 0.085, "small_cells_own_highest_level_above_the_valence_edge_eV": 0.097, "structure_before_relaxing": {"cell_A": [[6.368, 0.0, 0.0], [-3.184, 5.515, 0.0], [0.0, 0.0, 10.693]], "symbols": ["In", "N", "Ga", "N", "Ga", "N", "Ga", "N", "Ga", "N", "Ga", "N", "Ga", "N", "Ga", "N", "In", "N", "Ga", "N", "Ga", "N", "Ga", "N", "Ga", "N", "In", "N", "Ga", "N", "Ga", "N"], "positions_A": [[-0.0, 1.838, 1.337], [-0.0, 1.838, 3.342], [1.592, 0.919, 4.01], [1.592, 0.919, 0.668], [-0.0, 1.838, 6.683], [-0.0, 1.838, 8.688], [1.592, 0.919, 9.356], [1.592, 0.919, 6.015], [-1.592, 4.596, 1.337], [-1.592, 4.596, 3.342], [-0.0, 3.677, 4.01], [-0.0, 3.677, 0.668], [-1.592, 4.596, 6.683], [-1.592, 4.596, 8.688], [-0.0, 3.677, 9.356], [-0.0, 3.677, 6.015], [3.184, 1.838, 1.337], [3.184, 1.838, 3.342], [4.776, 0.919, 4.01], [4.776, 0.919, 0.668], [3.184, 1.838, 6.683], [3.184, 1.838, 8.688], [4.776, 0.919, 9.356], [4.776, 0.919, 6.015], [1.592, 4.596, 1.337], [1.592, 4.596, 3.342], [3.184, 3.677, 4.01], [3.184, 3.677, 0.668], [1.592, 4.596, 6.683], [1.592, 4.596, 8.688], [3.184, 3.677, 9.356], [3.184, 3.677, 6.015]]}, "structure_after_relaxing": {"cell_A": [[6.368, 0.0, 0.0], [-3.184, 5.515, 0.0], [0.0, 0.0, 10.7]], "symbols": ["In", "N", "Ga", "N", "Ga", "N", "Ga", "N", "Ga", "N", "Ga", "N", "Ga", "N", "Ga", "N", "In", "N", "Ga", "N", "Ga", "N", "Ga", "N", "Ga", "N", "In", "N", "Ga", "N", "Ga", "N"], "positions_A": [[0.0, 1.832, 1.396], [0.0, 1.837, 3.529], [1.603, 0.894, 4.102], [1.577, 0.82, 0.508], [0.0, 1.845, 6.683], [-0.0, 1.849, 8.646], [1.584, 0.909, 9.3], [1.595, 0.901, 6.06], [-1.579, 4.611, 1.276], [-1.498, 4.662, 3.253], [-0.0, 3.715, 4.036], [0.0, 3.763, 0.583], [-1.576, 4.59, 6.744], [-1.584, 4.585, 8.677], [-0.0, 3.68, 9.341], [-0.0, 3.69, 6.011], [3.184, 1.819, 1.346], [3.184, 1.735, 3.459], [4.765, 0.894, 4.102], [4.791, 0.82, 0.508], [3.184, 1.822, 6.739], [3.184, 1.84, 8.691], [4.784, 0.909, 9.3], [4.773, 0.901, 6.06], [1.579, 4.611, 1.276], [1.498, 4.662, 3.253], [3.184, 3.719, 4.076], [3.184, 3.779, 0.601], [1.576, 4.59, 6.744], [1.584, 4.585, 8.677], [3.184, 3.689, 9.336], [3.184, 3.677, 6.188]]}}, "second_layer": {"material": "Al0.5Ga0.5N", "cell": "one special quasirandom structure of 32 atoms", "unstrained_a_by_Vegards_law_A": 3.142, "mean_strain_in_plane_percent": 1.34, "strain_along_growth_axis_percent": -0.54, "mean_tensile_stress_in_plane_GPa": 6.3, "mean_bond_lengths_A": {"Al–N": 1.907, "Ga–N": 1.957}, "band_gap_eV": {"HSE06": 4.109, "HSE06 with spin–orbit coupling": 4.108}, "HSE06_valleys_above_conduction_edge_eV": {"Γ": [0.0], "U": [1.62, 1.62, 1.63], "K": [2.24], "M": [2.25, 2.27, 2.29]}, "r2SCAN_splitting_of_top_two_valence_bands_by_strain_and_the_cells_low_symmetry_eV": 0.091, "structure_before_relaxing": {"cell_A": [[6.368, 0.0, 0.0], [-3.184, 5.515, 0.0], [0.0, 0.0, 10.071]], "symbols": ["Al", "N", "Al", "N", "Ga", "N", "Ga", "N", "Al", "N", "Al", "N", "Ga", "N", "Ga", "N", "Al", "N", "Ga", "N", "Al", "N", "Ga", "N", "Ga", "N", "Al", "N", "Ga", "N", "Al", "N"], "positions_A": [[-0.0, 1.838, 1.259], [-0.0, 1.838, 3.147], [1.592, 0.919, 3.777], [1.592, 0.919, 0.629], [-0.0, 1.838, 6.295], [-0.0, 1.838, 8.183], [1.592, 0.919, 8.813], [1.592, 0.919, 5.665], [-1.592, 4.596, 1.259], [-1.592, 4.596, 3.147], [-0.0, 3.677, 3.777], [-0.0, 3.677, 0.629], [-1.592, 4.596, 6.295], [-1.592, 4.596, 8.183], [-0.0, 3.677, 8.813], [-0.0, 3.677, 5.665], [3.184, 1.838, 1.259], [3.184, 1.838, 3.147], [4.776, 0.919, 3.777], [4.776, 0.919, 0.629], [3.184, 1.838, 6.295], [3.184, 1.838, 8.183], [4.776, 0.919, 8.813], [4.776, 0.919, 5.665], [1.592, 4.596, 1.259], [1.592, 4.596, 3.147], [3.184, 3.677, 3.777], [3.184, 3.677, 0.629], [1.592, 4.596, 6.295], [1.592, 4.596, 8.183], [3.184, 3.677, 8.813], [3.184, 3.677, 5.665]]}, "structure_after_relaxing": {"cell_A": [[6.368, 0.0, 0.0], [-3.184, 5.515, 0.0], [0.0, 0.0, 10.097]], "symbols": ["Al", "N", "Al", "N", "Ga", "N", "Ga", "N", "Al", "N", "Al", "N", "Ga", "N", "Ga", "N", "Al", "N", "Ga", "N", "Al", "N", "Ga", "N", "Ga", "N", "Al", "N", "Ga", "N", "Al", "N"], "positions_A": [[0.003, 1.837, 1.265], [0.034, 1.856, 3.16], [1.596, 0.92, 3.742], [1.594, 0.917, 0.713], [0.009, 1.839, 6.272], [0.005, 1.839, 8.222], [1.598, 0.92, 8.842], [1.631, 0.937, 5.646], [-1.598, 4.593, 1.263], [-1.598, 4.595, 3.17], [-0.006, 3.675, 3.741], [-0.037, 3.657, 0.701], [-1.594, 4.597, 6.274], [-1.628, 4.58, 8.234], [-0.005, 3.678, 8.842], [-0.002, 3.678, 5.634], [3.182, 1.845, 1.256], [3.148, 1.863, 3.148], [4.771, 0.926, 3.759], [4.774, 0.961, 0.695], [3.176, 1.843, 6.282], [3.177, 1.881, 8.188], [4.768, 0.926, 8.828], [4.739, 0.939, 5.713], [1.601, 4.59, 1.255], [1.597, 4.556, 3.207], [3.189, 3.671, 3.757], [3.225, 3.653, 0.635], [1.596, 4.586, 6.282], [1.626, 4.574, 8.249], [3.187, 3.67, 8.83], [3.187, 3.633, 5.652]]}}, "superlattice_before_relaxing": {"cell_A": [[6.368, 0.0, 0.0], [-3.184, 5.515, 0.0], [0.0, 0.0, 31.196]], "symbols": ["In", "N", "Ga", "N", "Ga", "N", "Ga", "N", "Ga", "N", "Ga", "N", "Ga", "N", "Ga", "N", "In", "N", "Ga", "N", "Ga", "N", "Ga", "N", "Ga", "N", "In", "N", "Ga", "N", "Ga", "N", "In", "N", "Ga", "N", "Ga", "N", "Ga", "N", "In", "N", "Ga", "N", "Ga", "N", "In", "N", "Al", "N", "Al", "N", "Ga", "N", "Ga", "N", "Al", "N", "Al", "N", "Ga", "N", "Ga", "N", "Al", "N", "Ga", "N", "Al", "N", "Ga", "N", "Ga", "N", "Al", "N", "Ga", "N", "Al", "N", "Al", "N", "Al", "N", "Al", "N", "Al", "N", "Al", "N", "Ga", "N", "Ga", "N", "Al", "N"], "positions_A": [[0.0, 1.832, 1.396], [0.0, 1.837, 3.529], [1.603, 0.894, 4.102], [1.577, 0.82, 0.508], [0.0, 1.845, 6.683], [-0.0, 1.849, 8.646], [1.584, 0.909, 9.3], [1.595, 0.901, 6.06], [-1.579, 4.611, 1.276], [-1.498, 4.662, 3.253], [-0.0, 3.715, 4.036], [0.0, 3.763, 0.583], [-1.576, 4.59, 6.744], [-1.584, 4.585, 8.677], [-0.0, 3.68, 9.341], [-0.0, 3.69, 6.011], [3.184, 1.819, 1.346], [3.184, 1.735, 3.459], [4.765, 0.894, 4.102], [4.791, 0.82, 0.508], [3.184, 1.822, 6.739], [3.184, 1.84, 8.691], [4.784, 0.909, 9.3], [4.773, 0.901, 6.06], [1.579, 4.611, 1.276], [1.498, 4.662, 3.253], [3.184, 3.719, 4.076], [3.184, 3.779, 0.601], [1.576, 4.59, 6.744], [1.584, 4.585, 8.677], [3.184, 3.689, 9.336], [3.184, 3.677, 6.188], [0.0, 1.832, 12.096], [0.0, 1.837, 14.23], [1.603, 0.894, 14.802], [1.577, 0.82, 11.208], [-1.579, 4.611, 11.976], [-1.498, 4.662, 13.953], [-0.0, 3.715, 14.736], [0.0, 3.763, 11.283], [3.184, 1.819, 12.046], [3.184, 1.735, 14.159], [4.765, 0.894, 14.802], [4.791, 0.82, 11.208], [1.579, 4.611, 11.976], [1.498, 4.662, 13.953], [3.184, 3.719, 14.776], [3.184, 3.779, 11.302], [0.003, 1.837, 17.315], [0.034, 1.856, 19.211], [1.596, 0.92, 19.792], [1.594, 0.917, 16.763], [0.009, 1.839, 22.323], [0.005, 1.839, 24.272], [1.598, 0.92, 24.893], [1.631, 0.937, 21.696], [-1.598, 4.593, 17.314], [-1.598, 4.595, 19.221], [-0.006, 3.675, 19.792], [-0.037, 3.657, 16.752], [-1.594, 4.597, 22.324], [-1.628, 4.58, 24.285], [-0.005, 3.678, 24.892], [-0.002, 3.678, 21.685], [3.182, 1.845, 17.307], [3.148, 1.863, 19.198], [4.771, 0.926, 19.81], [4.774, 0.961, 16.745], [3.176, 1.843, 22.333], [3.177, 1.881, 24.238], [4.768, 0.926, 24.878], [4.739, 0.939, 21.764], [1.601, 4.59, 17.306], [1.597, 4.556, 19.257], [3.189, 3.671, 19.808], [3.225, 3.653, 16.685], [1.596, 4.586, 22.333], [1.626, 4.574, 24.299], [3.187, 3.67, 24.88], [3.187, 3.633, 21.702], [0.003, 1.837, 27.412], [0.034, 1.856, 29.308], [1.596, 0.92, 29.889], [1.594, 0.917, 26.861], [-1.598, 4.593, 27.411], [-1.598, 4.595, 29.318], [-0.006, 3.675, 29.889], [-0.037, 3.657, 26.849], [3.182, 1.845, 27.404], [3.148, 1.863, 29.295], [4.771, 0.926, 29.907], [4.774, 0.961, 26.843], [1.601, 4.59, 27.403], [1.597, 4.556, 29.355], [3.189, 3.671, 29.905], [3.225, 3.653, 26.782]]}, "superlattice_after_relaxing": {"cell_A": [[6.368, 0.0, 0.0], [-3.184, 5.515, 0.0], [0.0, 0.0, 31.196]], "symbols": ["In", "N", "Ga", "N", "Ga", "N", "Ga", "N", "Ga", "N", "Ga", "N", "Ga", "N", "Ga", "N", "In", "N", "Ga", "N", "Ga", "N", "Ga", "N", "Ga", "N", "In", "N", "Ga", "N", "Ga", "N", "In", "N", "Ga", "N", "Ga", "N", "Ga", "N", "In", "N", "Ga", "N", "Ga", "N", "In", "N", "Al", "N", "Al", "N", "Ga", "N", "Ga", "N", "Al", "N", "Al", "N", "Ga", "N", "Ga", "N", "Al", "N", "Ga", "N", "Al", "N", "Ga", "N", "Ga", "N", "Al", "N", "Ga", "N", "Al", "N", "Al", "N", "Al", "N", "Al", "N", "Al", "N", "Al", "N", "Ga", "N", "Ga", "N", "Al", "N"], "positions_A": [[0.014, 1.843, 1.407], [0.001, 1.837, 3.545], [1.6, 0.894, 4.112], [1.582, 0.818, 0.514], [-0.003, 1.844, 6.679], [-0.003, 1.849, 8.647], [1.581, 0.909, 9.284], [1.592, 0.9, 6.073], [-1.577, 4.614, 1.292], [-1.497, 4.662, 3.274], [-0.002, 3.713, 4.047], [-0.004, 3.769, 0.584], [-1.579, 4.589, 6.743], [-1.587, 4.585, 8.678], [-0.002, 3.68, 9.327], [-0.003, 3.689, 6.024], [3.171, 1.828, 1.371], [3.18, 1.736, 3.484], [4.765, 0.893, 4.101], [4.787, 0.826, 0.586], [3.183, 1.821, 6.734], [3.182, 1.84, 8.691], [4.782, 0.908, 9.287], [4.771, 0.9, 6.066], [1.575, 4.604, 1.298], [1.495, 4.655, 3.277], [3.185, 3.72, 4.084], [3.187, 3.782, 0.618], [1.574, 4.59, 6.74], [1.581, 4.586, 8.676], [3.181, 3.69, 9.322], [3.182, 3.676, 6.199], [-0.001, 1.835, 12.068], [0.001, 1.838, 14.205], [1.601, 0.894, 14.769], [1.575, 0.822, 11.194], [-1.58, 4.614, 11.95], [-1.496, 4.666, 13.927], [-0.007, 3.715, 14.707], [-0.001, 3.766, 11.273], [3.181, 1.822, 12.015], [3.18, 1.737, 14.133], [4.764, 0.901, 14.765], [4.789, 0.82, 11.199], [1.575, 4.613, 11.959], [1.492, 4.664, 13.942], [3.186, 3.722, 14.73], [3.18, 3.783, 11.293], [0.003, 1.839, 17.289], [0.038, 1.86, 19.19], [1.596, 0.92, 19.809], [1.594, 0.9, 16.742], [0.012, 1.835, 22.34], [0.007, 1.835, 24.275], [1.603, 0.921, 24.899], [1.63, 0.938, 21.698], [-1.58, 4.599, 17.357], [-1.58, 4.597, 19.244], [-0.003, 3.669, 19.822], [-0.041, 3.67, 16.691], [-1.596, 4.594, 22.329], [-1.628, 4.58, 24.278], [-0.004, 3.678, 24.887], [-0.0, 3.671, 21.698], [3.181, 1.822, 17.328], [3.15, 1.846, 19.207], [4.777, 0.927, 19.827], [4.774, 0.944, 16.729], [3.178, 1.843, 22.337], [3.179, 1.879, 24.231], [4.768, 0.926, 24.885], [4.743, 0.939, 21.766], [1.577, 4.594, 17.351], [1.588, 4.556, 19.283], [3.193, 3.664, 19.804], [3.224, 3.66, 16.854], [1.601, 4.583, 22.339], [1.629, 4.574, 24.293], [3.19, 3.668, 24.879], [3.19, 3.629, 21.693], [0.005, 1.844, 27.41], [0.037, 1.87, 29.293], [1.59, 0.907, 29.859], [1.598, 0.919, 26.857], [-1.597, 4.588, 27.4], [-1.596, 4.586, 29.288], [-0.006, 3.688, 29.892], [-0.036, 3.657, 26.828], [3.184, 1.852, 27.414], [3.15, 1.876, 29.302], [4.782, 0.916, 29.879], [4.775, 0.962, 26.84], [1.603, 4.584, 27.396], [1.598, 4.548, 29.329], [3.192, 3.694, 29.915], [3.226, 3.651, 26.767]]}, "run_times": ["r²SCAN+rVV10 relaxation of the 32-atom cell in our DFT code (32 atoms): 43 s on 16 vCPUs (Intel Xeon).", "HSE06 levels of the 32-atom cell in our DFT code (32 atoms): 34 s on 16 vCPUs (Intel Xeon).", "r²SCAN+rVV10 relaxation of a random cell of 256 atoms in our DFT code, 6 runs (256 atoms): 144 to 332 s each on 32 vCPUs (AMD EPYC, Intel Xeon).", "HSE06 levels of a random cell of 256 atoms in our DFT code, 6 runs (256 atoms): 142 to 270 s each on 32 vCPUs (AMD EPYC, Intel Xeon)."]}